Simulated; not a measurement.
{"formula": "SrAg2GeSeS3", "space_group": "P1", "property": "Seebeck coefficient against doping and temperature", "of": {"carriers": "holes"}, "method": {"name": "Boltzmann equation at a constant relaxation time, on HSE06's bands with spin–orbit coupling, as our own script fitted them to its levels and r²SCAN's", "program": "The DFT code and BoltzTraP2 26.3.1", "known_error": "In our tests on 16 doped crystals with gaps under 1 eV in r²SCAN, it missed 66 measured coefficients by 20 μV/K in the median, and nine in ten by under 70."}, "notes": ["BoltzTraP2 interpolated the bands from 385 k-points that symmetry leaves distinct, and misses further points near the edges by about 1 meV.", "Each mass is that of one parabolic band with as many holes and the same conductivity or Seebeck coefficient.", "The values without an axis are for grains of all orientations side by side. In so low a symmetry the axes are the conductivity's principal ones, which are found anew at each doping and temperature.", "While one sign of carrier conducts, the coefficient depends on how the relaxation time changes with energy, and not on its length. The second set of values has scattering in proportion to the density of states, which in doped crystals missed measurements by more, nearly always falling short, and sometimes had the wrong sign.", "The highest power factor is sought among the dopings of 10¹⁷ to 10²¹ per cm³ that give the coefficient the carriers' own sign, and leave the Fermi level within 0.5 eV of the gap.", "Doping only moves the Fermi level in the static crystal's bands, which is crude at 10²¹ per cm³. Phonon drag and polarons are left out, and whether the crystal can be so doped or so heated isn't calculated.", "The remaining notes are on the crystal's structure and ground state.", "r²SCAN puts Cu's and Ag's filled d levels too high, so such a compound's gap is typically 0.6 to 1.1 eV too narrow, and can close."], "caution": "Some of these results are doubtful; see the notes after them.", "values": {"net_doping_per_cm3": [1e+18, 1e+19, 1e+20, 1e+21], "seebeck_coefficient_microvolt_per_K": {"300 K": [386, 197, 62, null], "600 K": [478, 283, 115, null], "900 K": [533, 336, 156, null]}, "seebeck_coefficient_with_scattering_by_density_of_states_microvolt_per_K": {"300 K": [336, 154, 36, null], "600 K": [426, 232, 74, null], "900 K": [477, 282, 107, null]}, "seebeck_coefficient_by_axis_microvolt_per_K": {"best conducting": {"300 K": [386, 197, 62, null], "600 K": [478, 283, 115, null], "900 K": [533, 337, 157, null]}, "second": {"300 K": [387, 198, 62, null], "600 K": [478, 283, 114, null], "900 K": [532, 336, 156, null]}, "third": {"300 K": [386, 197, 61, null], "600 K": [477, 282, 114, null], "900 K": [532, 336, 156, null]}}, "conductivity_over_relaxation_time_1e18_per_ohm_m_s": {"300 K": [0.068, 0.67, 6.2, null], "600 K": [0.065, 0.64, 6.0, null], "900 K": [0.062, 0.61, 5.8, null]}, "conductivity_over_relaxation_time_by_axis_1e18_per_ohm_m_s": {"best conducting": {"300 K": [0.09, 0.9, 8.2, null], "600 K": [0.086, 0.86, 8.0, null], "900 K": [0.082, 0.82, 7.8, null]}, "second": {"300 K": [0.079, 0.78, 7.2, null], "600 K": [0.075, 0.75, 7.0, null], "900 K": [0.072, 0.71, 6.8, null]}, "third": {"300 K": [0.035, 0.34, 3.1, null], "600 K": [0.033, 0.33, 3.1, null], "900 K": [0.031, 0.31, 2.9, null]}}, "undoped_seebeck_coefficient_microvolt_per_K": {"600 K": -260, "900 K": -160}, "undoped_seebeck_coefficient_with_scattering_by_density_of_states_microvolt_per_K": {"600 K": -606, "900 K": -351}, "undoped_seebeck_coefficient_by_axis_microvolt_per_K": {"best conducting": {"600 K": -299, "900 K": -182}, "second": {"600 K": -128, "900 K": -51}, "third": {"600 K": -403, "900 K": -293}}, "undoped_conductivity_over_relaxation_time_1e18_per_ohm_m_s": {"600 K": 1.4e-05, "900 K": 0.0015}, "undoped_conductivity_over_relaxation_time_by_axis_1e18_per_ohm_m_s": {"best conducting": {"600 K": 1.9e-05, "900 K": 0.002}, "second": {"600 K": 1.4e-05, "900 K": 0.0015}, "third": {"600 K": 8.3e-06, "900 K": 0.00091}}, "undoped_carriers_of_each_sign_per_cm3": {"600 K": 84000000000000.0, "900 K": 9700000000000000.0}, "fermi_level_below_the_valence_band_top_eV": {"300 K": [-0.05, 0.02, 0.17, null], "600 K": [-0.16, -0.03, 0.15, null], "900 K": [-0.29, -0.1, 0.13, null]}, "conductivity_mass_in_electron_masses": {"300 K": [0.41, 0.42, 0.45, null], "600 K": [0.43, 0.44, 0.47, null], "900 K": [0.46, 0.46, 0.48, null]}, "seebeck_mass_in_electron_masses": {"300 K": [0.43, 0.44, 0.45, null], "600 K": [0.44, 0.44, 0.46, null], "900 K": [0.45, 0.45, 0.47, null]}, "highest_power_factor_over_relaxation_time_1e10_W_per_m_K2_s": {"300 K": 2.9, "600 K": 8.0, "900 K": 14}, "doping_at_that_power_factor_per_cm3": {"300 K": 2e+19, "600 K": 8e+19, "900 K": 1e+20}, "seebeck_coefficient_at_that_power_factor_microvolt_per_K": {"300 K": 137, "600 K": 131, "900 K": 136}, "gap_of_these_bands_eV": 1.25}, "structure": {"cell": {"a": 6.221, "b": 6.255, "c": 6.255, "alpha": 111.7, "beta": 113.12, "gamma": 103.1}, "sites": [["Ag", "1a", 0, 0, 0], ["Ag", "1a", 0.4048, 0.375, -0.0014], ["Sr", "1a", 0.205, 0.6921, 0.4932], ["Ge", "1a", 0.718, 0.2068, 0.5087], ["Se", "1a", 0.354, 0.8391, 0.1128], ["S", "1a", 0.0684, 0.1817, 0.5084], ["S", "1a", 0.6867, 0.5501, 0.4977], ["S", "1a", 0.7314, 0.22, 0.8741]], "relaxed_in": "r²SCAN", "starting_structure": "a calculated one from the Open Quantum Materials Database"}, "ground_state": {"method": "r²SCAN", "program": "dft", "energy_above_hull_meV_per_atom": 5, "magnetic_order": "none"}, "notes_on_the_results": {"notes": ["The bands are r²SCAN's, corrected by a fit to HSE06's own levels at 45 k-points. Near the edges the fit misses a point that is left out of it by about 1 meV, on average.", "The bands have a gap of 1.25 eV, against a gap of 0.72 eV in r²SCAN with spin–orbit coupling.", "Within 0.3 eV of their top, the valence bands have maxima at the zone-boundary point k = (0.5, 0.5, −0.5) (one valley). Here k is in the reciprocal axes of the conventional cell. Valleys with a barrier of under 15 meV between them count as one.", "The undoped values hang on the gap, and the coefficient above all on the assumption that electrons and holes have the same relaxation time. At 600 and 900 K they hold only for a perfect crystal, since a real one's defects can outnumber so few carriers. At 600 K the coefficient can be tens of μV/K off, since the sums count no state over 18 kT from the Fermi level. At 300 K the gap is too wide for the sums to give them.", "A null Seebeck coefficient at one doping is where the Fermi level would lie over 0.5 eV beyond the gap, which wasn't calculated."]}, "run_times": {"this_property": ["r²SCAN+SOC single point with band energies, 7 runs (8 atoms, 5×5×5 k-mesh): from 22 s (bands at 4 k-points) to 57 s (bands at 144 k-points) on 16 vCPUs (AMD EPYC), summing to 4.5 min.", "Gaussian-process model of a hybrid's correction to the bands, 3 runs: 1 to 2 s each on 4 vCPUs (Intel Xeon), summing to 4 s.", "HSE06+SOC single point with band energies, 2 runs (8 atoms, 3×3×3 k-mesh, light settings): 97 s (bands at 13 k-points) and 2.4 min (bands at 18 k-points) on 16 vCPUs (AMD EPYC).", "BoltzTraP2, band interpolation and Boltzmann transport (8 atoms, 6 bands, 385 irreducible k-points): 6 s on 4 vCPUs (Intel Xeon).", "BoltzTraP2, band interpolation and search for valleys (8 atoms, 6 bands, 385 irreducible k-points): 4 s on 4 vCPUs (Intel Xeon).", "Together these used 2.3 vCPU-hours."]}}